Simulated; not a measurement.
{"formula": "CoAlSi", "space_group": "P2_1/m", "property": "optical response and colour of a metal", "method": {"name": "r²SCAN", "program": "dft", "known_error": "In our tests on 21 metals, its reflectance near 633 nm missed the measured one by 4 percentage points in the median, but by 19 to 28 in copper, TiN and AuAl₂, and in an earlier test by 38 in VN."}, "notes": ["The spectrum is that of independent particles, without local fields or spin–orbit coupling. The free electrons' damping isn't calculated, but taken as 0.1 eV. The transitions between bands are smeared by 0.1 eV, and their lifetimes, which would smooth peaks and dips, are left out.", "A reflectance is a flat surface's at normal incidence, and the colour is that of its mirror reflection in daylight. They and ε are means over polarisations. The film is free-standing and has that mean ε, and the sunlight is AM1.5G. The sphere is far smaller than the wavelength, and a value for a range is a mean over photon energy. The dip is the lowest clear local minimum from 390 to 750 nm, and its place is only rough.", "The lowest plasmon is taken as the first energy at which ε₁ rises through zero with an ε₂ under 2, or under 5 if that zero is sharp. The strongest peak of energy loss can lie far higher. Over 8 eV ε₁ often grazes zero, so the plasmon can be many eV wide, and another zero could have counted. Its energy hasn't been tested against measurement.", "The remaining notes are on the crystal's structure and ground state.", "r²SCAN puts the magnetic metals Cr, Fe and Co too low in energy beside many of their compounds, so one that has been made can seem unstable, most of all where that element is among its competing phases."], "structure": {"cell": {"a": 4.54, "b": 3.862, "c": 4.836, "beta": 108.68}, "sites": [["Co", "2e", 0.1217, 0.25, 0.3876], ["Al", "2e", 0.1496, 0.25, 0.8988], ["Si", "2e", 0.6208, 0.25, 0.399]], "relaxed_in": "r²SCAN", "starting_structure": "a calculated one from the Alexandria database"}, "values": {"unscreened_plasma_energy_of_free_electrons_eV": 4.3, "least_unscreened_plasma_energy_over_polarisations_eV": 4.04, "polarisation_of_plasmon_and_onset": "in the direction in which the crystal conducts best", "lowest_plasmon_eV": 19.49, "interband_onset_eV": null, "reflectance_percent": {"450 nm": 39, "550 nm": 41, "633 nm": 42, "650 nm": 42}, "permittivity_at_633_nm": {"ε1": 3.6, "ε2": 12}, "dip_in_reflectance": {"wavelength_nm": 490, "reflectance_percent": 38}, "interband_ε2": {"0.5 eV": 37, "0.75 eV": 23, "1 eV": 23, "1.25 eV": 20, "1.5 eV": 14, "2 eV": 12, "3 eV": 13, "5 eV": 12}, "colour_CIELAB": {"L*": 70, "a*": 1, "b*": 2, "C*": 2}, "sunlight_absorbed_by_an_opaque_piece_percent": 50, "daylight_through_a_10_nm_film_percent": 36, "width_of_hyperbolic_range_eV": 0.0, "absorption_of_a_small_sphere_in_water_um2_per_um3": {"400 to 700 nm": 14, "700 to 1350 nm": 7.7}, "mean_interband_ε2_from_800_to_2500_nm": 22}, "ground_state": {"method": "r²SCAN", "program": "dft", "energy_above_hull_meV_per_atom": 67, "magnetic_order": "none"}, "notes_on_the_results": {"notes": ["The free electrons' plasma energy is 4.30 eV (4.6 at 31° from a, 4.3 along b and 4.0 at 12° from c). The plasmon is given for light polarised in the direction in which the crystal conducts best. That polarisation's ε₁ first rises through zero at 2.06 eV, but with an ε₂ of 13 that is too damped to count as a plasmon. The lowest zero that is sharp, or has little loss, is the plasmon at 19.49 eV.", "Up to 8 eV, the mean ε₂ of the transitions between bands has a local peak of 14 at 4.5 eV. For light polarised in the direction in which the crystal conducts best, the ε₂ of the transitions between bands is already over 1 at 0.3 eV, the lowest energy that is looked at, so no onset is given. A clear window, in which it stays under 1 just above the plasmon, is looked for only where the plasmon lies under 5 eV.", "At 633 nm, by axis, ε is −1.8 + 13i at 48° from a, 4.4 + 9.1i along b and 8.3 + 13i at 30° from c. Depending on the polarisation, the reflectance runs from 35 to 49%, a contrast of 15 points by the unrounded values.", "The absorption of a small sphere of it in water has no strong, clear peak between 0.5 and 5 eV, but rises to 40 μm² per μm³ by 5 eV. The sphere's plasmon needs ε₁ near −3.5 and a small ε₂.", "From 0.91 eV to 2.12 eV, ε₁ is negative for one polarisation and positive for another, and that is the widest of several such stretches. But to count as hyperbolic it has to be larger in size than ε₂ in both, and no such range is 0.05 eV wide. Within that stretch it comes nearest at 1.46 eV, where ε is −7.4 + 19i at 50° from a and 5.3 + 13i at 32° from c."]}, "run_times": {"this_property": ["r²SCAN single point with independent-particle optics (6 atoms, 756 k-points, 36 empty bands): 12 min on 4 vCPUs (AMD EPYC)."]}}